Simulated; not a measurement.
{"formula": "LaAgO3", "space_group": "Pbcm", "property": "spin–orbit splittings at the band edges", "method": {"name": "r²SCAN with spin–orbit coupling", "program": "dft", "known_error": "In our tests on 11 semiconductors with no atom heavier than tellurium, r²SCAN's split-off energies were typically 5% under the measured ones (in Carrier and Wei, arXiv:cond-mat/0403409), while its gaps are usually too narrow, and its spin splittings have had only one test against measurement (Sakano et al., arXiv:1205.3005)."}, "notes": ["The bands, and so the gap, were made self-consistent with spin–orbit coupling, with no atom moved.", "The crystal has an inversion, which with time reversal keeps every level twofold, so no band's spins are split.", "Coordinates of k are in the reciprocal axes of the conventional cell.", "The remaining notes are on the crystal's structure and ground state.", "In our tests on oxides and fluorides of Cu or Ag that is beyond divalent, the gap in r²SCAN was typically 45 to 65% narrower than HSE06's, which may itself be too wide."], "caution": "The crystal's structure or ground state is in some doubt; see the notes after the results.", "values": {"r²SCAN_gap_without_the_coupling_eV": 1.55, "r²SCAN_gap_with_the_coupling_eV": 1.54, "valence_top_at": "near k = (0, 0, 0.33)", "conduction_bottom_at": "near k = (0, 0.5, 0.33)", "valence_spin_splitting_meV": 0, "valence_spin_splitting_coefficient_α_eV_Å": 0, "conduction_spin_splitting_meV": 0, "conduction_spin_splitting_coefficient_α_eV_Å": 0}, "structure": {"cell": {"a": 4.018, "b": 13.094, "c": 5.7}, "sites": [["Ag", "4d", 0.0773, 0.1721, 0.25], ["La", "4d", 0.2623, 0.9182, 0.25], ["O", "4c", 0.8305, 0.25, 0], ["O", "8e", 0.255, 0.0796, 0.0068]], "relaxed_in": "r²SCAN", "starting_structure": "a calculated one from the Open Quantum Materials Database"}, "ground_state": {"method": "r²SCAN", "program": "dft", "energy_above_hull_meV_per_atom": 0, "magnetic_order": "none"}, "notes_on_the_results": {"notes": ["Without the coupling, neither edge is a threefold level that lies clear of the other bands, so no split-off energy is given.", "The remaining notes are on the crystal's structure and ground state.", "Learned potentials relaxed some other structures of this formula and put them higher, and DFT didn't calculate them, so one may still be lower."]}, "run_times": {"this_property": ["r²SCAN+SOC single point with band energies (20 atoms, 32 k-points, with a search for the band edges over many further k-points): 22 s on 16 vCPUs (AMD EPYC)."]}}